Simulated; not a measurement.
{"formula": "YSc2Sn", "space_group": "Cmcm", "property": "magnetic ordering temperature, exchange couplings and magnons", "method": {"name": "r²SCAN linear response, with a classical Monte Carlo", "program": "The DFT code and UppASD 6.0.2"}, "notes": ["The spins are turned slightly, with all the electrons free to relax, and the energy is mapped on E = −Σ J e·e over pairs of unit vectors, so a positive J favours parallel spins.", "The response is on a k-mesh of 216 points, with 172 empty bands and a smearing of 0.1 eV.", "The Curie–Weiss temperature is much rougher than an ordering temperature, and can have the wrong sign where couplings compete.", "A coupling's neighbours are the number of such pairs that an atom of its first site has, on average.", "An element's sites are numbered as they come in the structure.", "The values leave out spin–orbit coupling.", "The remaining notes are on the crystal's structure and ground state.", "r²SCAN can give a metal moments that are too large, or that the real one lacks, and can choose the wrong order."], "caution": "Some of these results are doubtful; see the notes after them.", "structure": {"cell": {"a": 4.401, "b": 21.272, "c": 4.495}, "sites": [["Y", "4c", 0, 0.1898, 0.25], ["Sc", "4c", 0, 0.56, 0.25], ["Sc", "4c", 0, 0.945, 0.25], ["Sn", "4c", 0, 0.3401, 0.25]], "relaxed_in": "r²SCAN", "starting_structure": "a calculated one from the Alexandria database"}, "values": {"neel_temperature_K": 84, "mean_field_temperature_K": 179, "curie_weiss_temperature_K": 42, "model_keeps_the_order": true, "magnon_bandwidth_meV": 180, "fastest_magnon_speed_km_per_s": 34, "slowest_magnon_speed_km_per_s": 4.1, "mean_spins_with_what_they_induce_μB": {"Sc1": 0.8}, "chief_couplings": [{"pair": "Sc1–Sc1", "distance_Å": 3.4, "neighbours": 2, "spins": "parallel", "J_meV": 15.1}, {"pair": "Sc1–Sc1", "distance_Å": 4.4, "neighbours": 2, "spins": "opposed", "J_meV": -3.7}, {"pair": "Sc1–Sc1", "distance_Å": 4.49, "neighbours": 2, "spins": "parallel", "J_meV": 0.9}, {"pair": "Sc1–Sc1", "distance_Å": 5.56, "neighbours": 4, "spins": "opposed", "J_meV": -0.15}, {"pair": "Sc1–Sc1", "distance_Å": 6.29, "neighbours": 4, "spins": "opposed", "J_meV": -1.9}, {"pair": "Sc1–Sc1", "distance_Å": 7.21, "neighbours": 2, "spins": "parallel", "J_meV": -1.8}, {"pair": "Sc1–Sc1", "distance_Å": 8.67, "neighbours": 4, "spins": "half opposed", "J_meV": 0.18}]}, "ground_state": {"method": "r²SCAN", "program": "dft", "energy_above_hull_meV_per_atom": 23, "magnetic_order": "antiferromagnetic"}, "notes_on_the_results": {"notes": ["In this calculation it is a metal.", "All of one atom's couplings add up to: Sc1 +46.3 meV. In such a sum each counts as positive where it favours this order. The model fades them out between 7 and 14 Å, and each sum is of the faded ones, though the chief couplings are given whole. In the model, parallel spins lie 18 meV per spin above this order, with the structure held.", "In the model this order is stable against every small turn, so no spiral, canting or other order lies lower.", "In one direction its order has next to no stiffness, since its layers or chains are hardly coupled or since couplings cancel, and a lone layer or chain of such spins never quite orders. So the Monte Carlo's figure is only an estimate: the temperature at which the order spreads across the finite sample that was simulated, or across one of its layers. Whether and where the real crystal orders would depend on its anisotropy and on quantum fluctuations, which are left out.", "The magnons are from linear spin-wave theory without anisotropy. The higher magnons would be broadened by the electrons' spin flips. The model holds these small moments at a fixed size, so its magnons may be far off.", "Moments this small change their size as they turn, which the model leaves out, so the temperatures may be wrong by a factor of two or more."]}, "run_times": {"this_property": ["r²SCAN single point (16 atoms, 36 k-points, spin-polarised, light settings): 27 s on 4 vCPUs (AMD EPYC).", "r²SCAN single point with exchange couplings (16 atoms, 216 k-points, spin-polarised): 57 min on 16 vCPUs (AMD EPYC).", "UppASD, classical Heisenberg Monte Carlo temperature scan with the model's ground state and spin waves (4 spins and 220 couplings per cell, supercells of some thousands of spins): 31 s on 16 vCPUs (AMD EPYC).", "Together these used 15 vCPU-hours."]}}